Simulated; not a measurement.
{"formula": "ScTaC2", "space_group": "R-3m", "property": "orbital make-up of the electronic states", "method": {"name": "r²SCAN, with Löwdin's projections of the states", "program": "our DFT code", "known_error": "In our tests on 61 crystals, our DFT code and VASP agreed within 0.05 eV on a centre and 1 point on a share nine times in ten, but another choice of orbitals often changes a share by 10 to 60% of itself, and typically moves a centre by 0.1 eV, or by 0.3 for an early metal's d and 0.7 for a metal's p."}, "notes": ["Our DFT code projects the states on free atoms' orbitals, made orthogonal by Löwdin's method, and our own script averages over energy, so counts and shares are approximate.", "A shell's centre is the mean energy of the middle 80% of its filled states, over all its element's atoms, and its marks are the means around their 10% and 90% points. Its count includes its share of the bonds, so a formally empty shell has one too.", "Energies are from the Fermi level, and states are counted down to −17 eV. A shell may have gaps between its marks, so its centre is a mean and needn't be a level. Weight in a distant band can pull a mark far out, and the centre too.", "Densities of states are of both spins, and are converged to about 5%, except beside narrow peaks and in dips. Those at the Fermi level are averaged over about 0.1 eV, so beside a steep edge they take in its tail.", "The rest of the states lies in shells that aren't named, such as most elements' outer s, or in no orbital, as between the atoms. Most metals' empty p shells aren't projected on, so their neighbours' counts and shares take in part of that weight.", "The d shell of Sc is wide enough to take in part of the neighbours' states, so its weight in the filled states and at the Fermi level can be too high.", "These states are calculated without spin–orbit coupling, which would split Ta 5d."], "values": {"filled_shells": {"Sc 3d": {"electrons_per_atom": 1.8, "centre_eV": null, "lower_mark_eV": null, "upper_mark_eV": -1.0}, "Ta 5d": {"electrons_per_atom": 3.5, "centre_eV": null, "lower_mark_eV": null, "upper_mark_eV": -1.7}, "C 2p": {"electrons_per_atom": 3.4, "centre_eV": -2.93, "lower_mark_eV": -4.9, "upper_mark_eV": -1.0}}, "states_at_the_fermi_level_per_eV_per_atom": 0.12, "mean_states_per_eV_per_atom_in_ranges_from_the_fermi_level": {"−1.5 to 0 eV": 0.33, "−0.3 to 0 eV": 0.12, "0 to 0.3 eV": 0.12, "0 to 1.5 eV": 0.2}, "shares_at_the_fermi_level_percent": {"C 2p": 58, "Ta 5d": 21, "Sc 3d": 17, "the rest": 3}, "states_at_the_fermi_level_per_eV_per_atom_of_its_element": {"Sc 3d": 0.084, "Ta 5d": 0.1, "C 2p": 0.14}}, "structure": {"cell": {"a": 3.194, "c": 15.89}, "sites": [["Sc", "3a", 0, 0, 0], ["Ta", "3b", 0, 0, 0.5], ["C", "6c", 0, 0, 0.2446]], "relaxed_in": "r²SCAN", "starting_structure": "a calculated one from the Open Quantum Materials Database"}, "ground_state": {"method": "r²SCAN", "program": "our DFT code", "energy_above_hull_meV_per_atom": 0, "magnetic_order": "none"}, "notes_on_the_results": {"notes": ["Part of Sc 3d lies far down, among the s bands, which pull its lower mark down to −8.9 eV, and can pull its centre too, which comes out at −2.94 eV, so neither is given as a value.", "Part of Ta 5d lies far down, among the s bands, which pull its lower mark down to −10.4 eV, and can pull its centre too, which comes out at −4.18 eV, so neither is given as a value.", "Within 1.5 eV of the Fermi level the density of states, per eV and atom and averaged over about 0.1 eV, is highest (0.56) at −1.45 eV. Within 1.5 eV of the Fermi level it is lowest (0.12) at −0.05 eV."]}, "run_times": {"this_property": ["Our DFT code, r²SCAN single point with density of states (4 atoms, 13×13×13 k-mesh, 24×24×24 k-mesh for the density of states): 9 s on 16 vCPUs (AMD EPYC)."]}}